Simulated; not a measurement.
{"formula": "AlVO4", "space_group": "P-1", "property": "pair of antisites", "of": {"defect": "Al and V on each other's sites", "charge": 0}, "method": {"name": "r²SCAN supercell, relaxed in a fixed cell", "program": "dft", "known_error": "It wasn't checked against measurement; in seven tests a larger cell changed it by up to 0.34 eV, and may change it by more where the two atoms aren't neighbours or leave their sites."}, "notes": ["Two nearby atoms of unlike elements, from among Al and V, were exchanged in a supercell of 108 atoms that repeats every 10.7 Å, and all atoms were relaxed in the fixed cell.", "Only the neutral defect was calculated, though in a crystal with a gap a charged one may cost less.", "An element's sites are numbered in the order in which the structure lists them.", "The remaining notes are on the crystal's structure and ground state.", "In our tests on thirteen oxides of pentavalent V, the gap in r²SCAN was from 13% narrower than the measured one to 30% wider, and more often wider."], "values": {"energy_to_exchange_two_nearby_atoms_eV": 1.89}, "structure": {"cell": {"a": 6.523, "b": 7.744, "c": 9.12, "alpha": 96.21, "beta": 107.21, "gamma": 101.43}, "sites": [["Al", "2i", 0.0372, 0.1926, 0.4924], ["Al", "2i", 0.2509, 0.8003, 0.0918], ["Al", "2i", 0.4609, 0.383, 0.7101], ["V", "2i", 0.0029, 0.4963, 0.7552], ["V", "2i", 0.196, 0.1002, 0.8438], ["V", "2i", 0.4831, 0.1997, 0.3751], ["O", "2i", 0.0426, 0.2007, 0.9255], ["O", "2i", 0.0492, 0.0233, 0.6427], ["O", "2i", 0.0492, 0.349, 0.3522], ["O", "2i", 0.1553, 0.3684, 0.6741], ["O", "2i", 0.1594, 0.5976, 0.9319], ["O", "2i", 0.2486, 0.6353, 0.2365], ["O", "2i", 0.2529, 0.7972, 0.5326], ["O", "2i", 0.2577, 0.935, 0.9342], ["O", "2i", 0.3546, 0.2267, 0.5239], ["O", "2i", 0.3582, 0.0093, 0.246], ["O", "2i", 0.4562, 0.2427, 0.8612], ["O", "2i", 0.4778, 0.3818, 0.2852]], "relaxed_in": "r²SCAN", "starting_structure": "a calculated one from the Materials Project"}, "ground_state": {"method": "r²SCAN", "program": "dft", "energy_above_hull_meV_per_atom": 0, "magnetic_order": "none"}, "notes_on_the_results": {"notes": ["The cheapest pair is Al2–V2 (3.41 Å), whose exchange takes 1.89 eV.", "The mean distance to the atoms that were nearest to each site goes from 1.90 to 1.89 Å with V on Al2's site (6 O, which end at 1.64 to 2.19 Å) and from 1.72 to 1.77 Å with Al on V2's site (4 O, which end at 1.69 to 1.86 Å).", "The crystal's gap in r²SCAN is 3.49 eV, and the swap leaves 4.0 electrons in it, about 0.6 eV above the valence band, and 2.0 empty states in it, about 1.8 eV above the valence band, and 4.0 empty states in it, about 2.4 eV above the valence band, and 2.0 empty states in it, about 3.1 eV above the valence band. Further empty levels lie down to about 0.2 eV under the conduction band.", "A learned potential (PET-OMat) gave DFT its first guesses, and found no other low minimum by pushing the atoms around this pair, leaving aside any in which it goes back. Also relaxed: Al2–V2 (3.35 Å), 0.10 eV higher; Al2–V1 (3.40 Å), 0.22 eV higher; Al1–V1 (3.47 Å), 0.28 eV higher; Al1–V3 (3.47 Å), 0.55 eV higher; Al2–V3 (3.55 Å), 0.75 eV higher; Al1–V2 (3.35 Å), 1.05 eV higher; Al3–V3 (3.38 Å), 1.05 eV higher; Al3–V2 (3.10 Å), 1.10 eV higher; Al1–V2 (3.27 Å), 1.19 eV higher; Al2–V2 (3.39 Å), 1.33 eV higher. Further pairs were relaxed only with that potential, which puts Al2–V1 (3.24 Å), Al3–V1 (3.36 Å), Al1–V1 (3.26 Å) and 3 more higher, though it can misrank them."]}, "run_times": {"this_property": ["The learned potential PET-OMat, relaxations of a supercell with an antisite pair (108 atoms, 17 defect positions): 5.2 min on 16 vCPUs (AMD EPYC).", "r²SCAN relaxation in a fixed cell, 12 runs (108 atoms, 8 k-points): from 54 s (5 steps) to 1.9 min (7 steps) on 16 vCPUs (AMD EPYC), summing to 17 min.", "r²SCAN single point, 26 runs: from 7 s (36 atoms, 24 k-points) to 1.7 min (108 atoms, 8 k-points, spin-polarised) on 16 vCPUs (AMD EPYC), summing to 28 min.", "Together these used 13 vCPU-hours.", "Its runs, timed or not, include those on the perfect crystal."]}}